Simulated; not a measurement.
{"formula": "Sr2CuO2ICl", "space_group": "I4mm", "property": "relaxed structure and formation energy", "method": {"name": "r²SCAN+rVV10", "program": "dft"}, "notes": ["A learned potential took the relaxation's first steps, and DFT finished it. No distortion of lower symmetry was looked for, except any that an order of spins or orbitals brings, so the crystal may be unstable against one.", "The values with spin–orbit coupling rest on a further run, with no atom moved and the spins started along c. All the others leave it out.", "The hull is built from a list of measured and predicted phases of these elements, in the same method. Most of those were relaxed by a learned potential and then loosely by DFT, which in a few left the potential's cell as it was.", "In our tests the cohesive energies of 22 transition metals missed by 0.4 eV per atom on average, and a compound carries its elements' errors in proportion.", "A label such as Sr1 counts that element's sites, in the structure's order.", "Our list of phases has no other structure of this formula, so none was compared.", "Its gap is called direct or indirect in the zone of the magnetic cell, which is twice as large as the crystal's primitive cell and folds its bands.", "Without a U, the gap in r²SCAN+rVV10 of a compound with moments on an open d shell can be several times too narrow.", "r²SCAN+rVV10 can choose the wrong magnetic order, or give one to a crystal that really has none."], "structure": {"cell": {"a": 3.978, "c": 17.81}, "sites": [["Sr", "2a", 0, 0, 0], ["Sr", "2a", 0, 0, 0.1869], ["Cu", "2a", 0, 0, 0.5909], ["O", "4b", 0, 0.5, 0.0906], ["I", "2a", 0, 0, 0.3984], ["Cl", "2a", 0, 0, 0.7479]], "relaxed_in": "r²SCAN+rVV10", "before_relaxation": {"source": "a calculated one from the Open Quantum Materials Database", "space_group": "I4mm", "cell": {"a": 3.991, "c": 18.294}, "sites": [["Sr", "2a", 0, 0, 0], ["Sr", "2a", 0, 0, 0.1843], ["Cu", "2a", 0, 0, 0.5904], ["O", "4b", 0, 0.5, 0.0898], ["I", "2a", 0, 0, 0.4008], ["Cl", "2a", 0, 0, 0.7455]]}}, "values": {"formation_energy_eV_per_atom": -2.222, "energy_above_hull_meV_per_atom": 9, "cohesive_energy_eV_per_atom": 4.58, "band_gap_eV": 0.57, "gap_is_direct": false, "least_direct_gap_eV": 1.13, "density_g_per_cm3": 5.1, "volume_Å3_per_atom": 20.14, "magnetic_order": "antiferromagnetic", "kind_of_order_is_decided_in_this_method": true, "net_moment_μB_per_formula_unit": 0.0, "formation_energy_with_spin_orbit_eV_per_atom": -2.218, "band_gap_with_spin_orbit_eV": 0.57, "dimensions_of_bonding": 3, "is_polar": true, "nearest_neighbours_Å": {"Cu–O": 1.99, "Sr–O": 2.56, "Cu–Cl": 2.8, "Sr–I": 3.35}, "neighbours": {"Sr1": "4 O at 2.56 Å, 4 Cu at 3.25 Å, 1 Sr at 3.33 Å and 4 I at 3.35 Å [SrO₄I₄ square antiprism]", "Sr2": "4 O at 2.63 Å, 4 Cl at 3.02 Å, 4 Cu at 3.29 Å, 1 Sr at 3.33 Å and 1 I at 3.77 Å", "Cu": "4 O at 1.99 Å, 1 Cl at 2.80 Å, 8 Sr (4 at 3.25 and 4 at 3.29 Å) and 1 I at 3.43 Å [CuO₄ClI octahedron, uneven bonds]", "O": "2 Cu at 1.99 Å (180° apart) and 4 Sr (2 at 2.56 and 2 at 2.63 Å)", "I": "5 Sr (4 at 3.35 and 1 at 3.77 Å) and 1 Cu at 3.43 Å", "Cl": "1 Cu at 2.80 Å and 4 Sr at 3.02 Å"}, "shortest_distances_of_other_pairs_Å": {"Cu–Cu": 3.98}, "lowest_mixture_of_other_formulas": [{"formula": "Sr2CuO2Cl2", "space_group": "I4/mmm", "share_of_atoms": 0.5, "formation_energy_eV_per_atom": -2.456, "structure_is_from": "the Materials Project"}, {"formula": "Sr2CuO2I2", "space_group": "I4/mmm", "share_of_atoms": 0.5, "formation_energy_eV_per_atom": -2.007, "structure_is_from": "the Materials Project"}], "energy_above_that_mixture_meV_per_atom": 9}, "notes_on_the_results": {"notes": ["Through its 4 O and 4 I, Sr1 shares faces with 5 Sr and 4 Cu, and corners with 12 Sr. Through its 4 O, 1 I and 4 Cl, Sr2 shares faces with 5 Sr and 4 Cu, and corners with 12 Sr and 1 Cu. Through its 4 O, 1 I and 1 Cl, Cu shares faces with 8 Sr, and corners with 1 Sr and 4 Cu (Cu–O–Cu 180°).", "The formation energy is relative to fcc Sr (ferromagnetic in r²SCAN+rVV10, unlike the real metal; the moments lower that metal by about 8 meV per Sr atom), fcc Cu, O₂ molecules, solid I₂ and Cl₂ molecules."], "on_the_method": {"known_error": "On compounds with a large volume per atom in our tests, it missed measured formation enthalpies by 0.06 eV per atom and volumes by 1.7% on average. Its competing phases and elements may have used any of our builds. Put on one zero, their energies agreed within 0.13 meV per atom in nine of ten, but about one magnetic run in fifty ended in another state."}}, "run_times": {"relaxation_and_ground_state": ["The learned potential PET-MAD, first guess at the structure, which DFT may not use (7 atoms): 16 s on 4 vCPUs (AMD EPYC).", "r²SCAN+rVV10 single point, 8 runs: from 10 s (7 atoms, 128 k-points, light settings) to 21 s (14 atoms, 64 k-points, spin-polarised, light settings) on 4 vCPUs, summing to 2.2 min.", "r²SCAN+rVV10 single point, 6 runs (spin-polarised): from 10 s (7 atoms, 675 k-points) to 18 s (14 atoms, 100 k-points, light settings) on 16 vCPUs, summing to 87 s.", "r²SCAN+rVV10 relaxation, 6 runs (spin-polarised): from 8 s (7 atoms, 400 k-points, 6 steps) to 26 s (14 atoms, 189 k-points, 4 steps) on 16 vCPUs (AMD EPYC), summing to 94 s.", "r²SCAN+rVV10 single point with band energies, 3 runs (14 atoms, spin-polarised): from 11 s (48 k-points, bands at 12 k-points) to 43 s (189 k-points, bands at 101 k-points) on 16 vCPUs, summing to 83 s.", "r²SCAN+rVV10+SOC single point with band energies (14 atoms, 48 k-points, bands at 12 k-points): 18 s on 16 vCPUs (AMD EPYC).", "Together these used 85 vCPU-minutes."]}}